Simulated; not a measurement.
{"formula": "ZrMn6Ge5Sb", "space_group": "P-6m2", "property": "orbital make-up of the electronic states", "method": {"name": "r²SCAN, with Löwdin's projections of the states", "program": "our DFT code", "known_error": "In our tests on 61 crystals, our DFT code and VASP agreed within 0.05 eV on a centre and 1 point on a share nine times in ten, but another choice of orbitals often changes a share by 10 to 60% of itself, and typically moves a centre by 0.1 eV, or by 0.3 for an early metal's d and 0.7 for a metal's p."}, "notes": ["Our DFT code projects the states on free atoms' orbitals, made orthogonal by Löwdin's method, and our own script averages over energy, so counts and shares are approximate.", "A shell's centre is the mean energy of the middle 80% of its filled states, over all its element's atoms, and its marks are the means around their 10% and 90% points. Its count includes its share of the bonds, so a formally empty shell has one too.", "Energies are from the Fermi level, and states are counted down to −12 eV, or −17 for Zr 4d, Ge 4s, Ge 4p, Sb 5s and Sb 5p. A shell may have gaps between its marks, so its centre is a mean and needn't be a level. Weight in a distant band can pull a mark far out, and the centre too.", "Densities of states are of both spins, and are converged to about 5%, except beside narrow peaks and in dips. Those at the Fermi level are averaged over about 0.1 eV, so beside a steep edge they take in its tail.", "The rest of the states lies in shells that aren't named, such as most elements' outer s, or in no orbital, as between the atoms. Most metals' empty p shells aren't projected on, so their neighbours' counts and shares take in part of that weight.", "These states are calculated without spin–orbit coupling, which would split Sb 5p.", "The remaining notes are on the crystal's structure and ground state.", "r²SCAN can give a metal moments that are too large, or that the real one lacks, and can choose the wrong order."], "caution": "The crystal's structure or ground state is in some doubt; see the notes after the results.", "structure": {"cell": {"a": 5.161, "c": 8.334}, "sites": [["Zr", "1a", 0, 0, 0], ["Mn", "6n", 0.4981, 0.5019, 0.2435], ["Ge", "1c", "1/3", "2/3", 0], ["Ge", "1d", "1/3", "2/3", 0.5], ["Ge", "1e", "2/3", "1/3", 0], ["Ge", "2g", 0, 0, 0.3332], ["Sb", "1f", "2/3", "1/3", 0.5]], "relaxed_in": "r²SCAN", "starting_structure": "a calculated one, made by putting other elements into a structure from the Materials Project or the Crystallography Open Database and relaxing it with the learned potential PET-OMat"}, "values": {"filled_shells": {"Zr 4d": {"electrons_per_atom": 3.2, "centre_eV": -2.59, "lower_mark_eV": -7.4, "upper_mark_eV": -0.6}, "Mn 3d": {"electrons_per_atom": 5.9, "centre_eV": -2.35, "lower_mark_eV": -4.6, "upper_mark_eV": -0.9}, "Ge 4s": {"electrons_per_atom": 1.5, "centre_eV": -9.18, "lower_mark_eV": -11.5, "upper_mark_eV": -4.3}, "Ge 4p": {"electrons_per_atom": 3.0, "centre_eV": -3.81, "lower_mark_eV": -7.6, "upper_mark_eV": -1.3}, "Sb 5s": {"electrons_per_atom": 1.6, "centre_eV": -10.49, "lower_mark_eV": -12.9, "upper_mark_eV": -5.0}, "Sb 5p": {"electrons_per_atom": 3.3, "centre_eV": -4.67, "lower_mark_eV": -8.9, "upper_mark_eV": -1.4}}, "states_at_the_fermi_level_per_eV_per_atom": 0.35, "mean_states_per_eV_per_atom_in_ranges_from_the_fermi_level": {"−1.5 to 0 eV": 0.73, "−0.3 to 0 eV": 0.32, "0 to 0.3 eV": 0.57, "0 to 1.5 eV": 0.56}, "shares_at_the_fermi_level_percent": {"Mn 3d": 66, "Ge 4p": 11, "Zr 4d": 10, "Sb 5p": 6, "Ge 4s": 2, "the rest": 4}, "states_at_the_fermi_level_per_eV_per_atom_of_its_element": {"Zr 4d": 0.46, "Mn 3d": 0.49, "Ge 4s": 0.022, "Ge 4p": 0.1, "Sb 5s": 0.01, "Sb 5p": 0.27}}, "ground_state": {"method": "r²SCAN", "program": "our DFT code", "energy_above_hull_meV_per_atom": 66, "magnetic_order": "antiferromagnetic", "kind_of_order_is_decided_in_this_method": false}, "notes_on_the_results": {"notes": ["Within 1.5 eV of the Fermi level the density of states, per eV and atom and averaged over about 0.1 eV, is highest (1.36) at −1.40 eV. Within 1.5 eV of the Fermi level it is lowest (0.31) at −0.10 eV.", "The remaining notes are on the crystal's structure and ground state.", "The magnetic order is undecided, since the lowest states are too close to rank with confidence."]}, "run_times": {"this_property": ["Our DFT code, r²SCAN single point with density of states (26 atoms, 192 k-points, 900-point k-mesh for the density of states, spin-polarised): 2.7 min on 16 vCPUs (AMD EPYC)."]}}